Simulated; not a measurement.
{"formula": "Tl2Pt5S6", "space_group": "P2_1/c", "property": "refractive index and optical absorption", "method": {"name": "r²SCAN by independent particles, moved to HSE06's gap, without excitons, local fields, phonons or spin–orbit coupling", "program": "dft", "known_error": "In our tests on 54 crystals with direct gaps over 1.2 eV, it missed the refractive index measured below the gap by 3% on average, while Abbe numbers were about a quarter too high, and absorption near the edge was often only half the measured."}, "notes": ["If p, d or f levels of Tl and Pt form a band edge, spin–orbit coupling mixes them, which can brighten a weak or forbidden transition, though not one that parity forbids, and can shrink the spread between polarisations.", "The onsets share the error of HSE06's gap. In our tests on nine compounds of Pd, Pt or Ir without moments, none an oxide, fluoride or chloride, HSE06 missed the measured gap by 0.3 eV on average, either way.", "Coordinates of k are in the reciprocal axes of the conventional cell.", "The remaining notes are on the crystal's structure and ground state.", "With spin–orbit coupling a gap in r²SCAN is usually too narrow, so it needn't be nearer the real one than the gap without."], "caution": "Some of these results are doubtful; see the notes after them.", "values": {"refractive_index_at_long_wavelengths": 3.37, "electronic_permittivity": 11.4, "refractive_index_at_589_nm": 4.34, "refractive_index_at_589_nm_by_polarisation": {"nearly perpendicular to the ab plane": 4.03, "along b": 4.35, "at 5° from a": 4.64}, "birefringence_at_long_wavelengths": 0.268, "birefringence_at_589_nm": 0.609, "abbe_number": null, "onset_of_direct_absorption_at_1_per_μm_eV": 1.92, "onset_above_band_gap_eV": 0.28, "onset_of_direct_absorption_at_10_per_μm_eV": 2.16, "direct_absorption_at_589_nm_per_μm": 8.2, "efficiency_of_an_ideal_solar_cell_0.5_μm_thick_by_direct_absorption_percent": 19.9}, "structure": {"cell": {"a": 7.013, "b": 7.011, "c": 12.404, "beta": 116.4}, "sites": [["Tl", "4e", 0.3375, 0.2098, 0.4548], ["Pt", "2a", 0, 0, 0], ["Pt", "4e", 0.0007, 0.5731, 0.7674], ["Pt", "4e", 0.4997, 0.1868, 0.2551], ["S", "4e", 0.1545, 0.6572, 0.388], ["S", "4e", 0.2559, 0.0602, 0.6645], ["S", "4e", 0.2575, 0.5663, 0.6932]], "relaxed_in": "r²SCAN", "starting_structure": "a calculated one from the Materials Project"}, "ground_state": {"method": "r²SCAN", "program": "dft", "energy_above_hull_meV_per_atom": 0, "magnetic_order": "none"}, "notes_on_the_results": {"notes": ["Every transition is moved up by 0.60 eV, which makes the least direct gap 1.92 eV, as in HSE06. The band gap in HSE06 is 1.64 eV, and without phonons nothing is absorbed between the two.", "The transition across r²SCAN's least direct gap, at a point near k = (0.47, 0.44, −0.6), is weak: its Kane energy 2|p|²/m is 0.20 eV, as a mean over polarisations. Several states lie at each end, and the Kane energy is summed over those at one end. The first transition at that point whose mean Kane energy is 1 eV or more lies 0.38 eV higher.", "Some polarisation reaches 1 per μm at 1.92 eV, and at 2.00 eV all of them do, a spread of 0.08 eV. The first polarisation lies at 25° from a and the last along b, 90° apart.", "Up to 9 eV, the mean ε₂, smoothed by 0.1 eV, has a peak of 15 at 3.3 eV.", "Light of 589 nm lies above the direct gap, so the index there is the real part of a complex one, which we haven't tested and which can change fast with the wavelength. The mean index rises by 0.4010 from 656 to 486 nm, for an Abbe number of 8.3, which doesn't count, since the crystal absorbs at or near those wavelengths.", "Sunlight (AM1.5G) offers 24.2 mA/cm² above the band gap of 1.64 eV, of which a film 500 nm thick on a mirror, with no reflection at its front, absorbs 16.2 by direct transitions. With only the radiative loss of a perfect absorber with that gap, a film's efficiency would be 19.9%.", "Spin–orbit coupling, which is left out, narrows the least direct gap by 0.27 eV, and may move the onsets by as much. The absorption at 589 nm could then be much stronger.", "The remaining notes are on the crystal's structure and ground state.", "The ground state's band edges weren't searched for again with spin–orbit coupling, so its gap with that may be too wide.", "Without spin–orbit coupling, a narrow gap in r²SCAN of a compound of Sb, Te, Hg or Tl can be too wide as well as too narrow."]}, "run_times": {"this_property": ["HSE06 single point with band energies (26 atoms, 32 k-points, bands at 3 k-points): 53 s on 32 vCPUs (AMD EPYC).", "r²SCAN single point with independent-particle optics (26 atoms, 36 k-points, 18-point k-mesh for the optics, 306 bands, k·p interpolation between the k-points): 2.6 min on 4 vCPUs (AMD EPYC).", "r²SCAN single point with independent-particle optics (26 atoms, 36 k-points, 1 k-point for the optics, 87 empty bands): 26 s on 16 vCPUs (AMD EPYC).", "Together these used 46 vCPU-minutes."]}}